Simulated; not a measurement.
{"formula": "NiTiO3", "space_group": "P1", "property": "magnetic ground state among collinear orders", "method": {"name": "r²SCAN+U (U = 2.4 eV on Ni and 1.4 eV on Ti)", "program": "dft", "known_error": "On oxides and halides with a U in our tests, it told rightly whether a magnet has a net moment or is an antiferromagnet in 158 of 184, missed measured ordered moments by 0.3 μB on average, and gave an order to 10 of 11 that really have none. Its competing phases and elements may have used any of our builds. Put on one zero, their energies agreed within 0.13 meV per atom in nine of ten, but about one magnetic run in fifty ended in another state."}, "notes": ["The moments are spins alone, and a site's is that within a sphere whose radius is about 0.4 of its atom's shortest bond.", "A label such as Ni1 counts that element's sites, in the structure's order.", "In our tests on oxides of divalent Mn or Ni, the gap in r²SCAN with a U was mostly too narrow, by up to 1.8 eV."], "caution": "Some of these results are doubtful; see the notes after them.", "values": {"magnetic_order": "ferrimagnetic", "kind_of_order_is_decided_in_this_method": false, "net_moment_μB_per_formula_unit": 0.0, "site_moments_μB": {"Ni1": 1.69, "Ni2": -1.68, "Ni3": -1.67, "Ni4": 1.68, "Ni5": -1.69, "Ni6": 1.69, "Ni7": -1.67, "Ni8": 1.69, "Ni9": -1.69, "Ni10": 1.65, "Ti4": -0.03, "O1": 0.07, "O2": -0.06, "O5": -0.05, "O6": 0.05, "O7": 0.06, "O8": -0.03, "O11": -0.03, "O12": -0.06, "O14": 0.06, "O17": 0.05, "O18": -0.05, "O19": -0.06, "O20": 0.05, "O23": 0.05, "O25": -0.03, "O26": -0.03, "O30": 0.05}, "list_of_orders": [{"order": "the ground state's order (spins opposed in all of the Ni10–Ni7 pairs at 2.82 Å, all of the Ni3–Ni4 pairs at 2.91 Å, all of the Ni1–Ni2 pairs at 2.94 Å, all of the Ni8–Ni9 pairs at 2.96 Å, all of the Ni10–Ni3 pairs at 3.67 Å and all at 3.74 Å)", "energy_meV_per_magnetic_atom": -2.0}, {"order": "spins opposed in all of the Ni10–Ni7 pairs at 2.82 Å, none of the Ni3–Ni4 pairs at 2.91 Å, none of the Ni1–Ni2 pairs at 2.94 Å, none of the Ni8–Ni9 pairs at 2.96 Å, none of the Ni10–Ni3 pairs at 3.67 Å and all at 3.74 Å", "energy_meV_per_magnetic_atom": -2.0}, {"order": "spins opposed in all of the Ni10–Ni7 pairs at 2.82 Å, all of the Ni3–Ni4 pairs at 2.91 Å, none of the Ni1–Ni2 pairs at 2.94 Å, all of the Ni8–Ni9 pairs at 2.96 Å, all of the Ni10–Ni3 pairs at 3.67 Å and all at 3.74 Å", "energy_meV_per_magnetic_atom": -1.9}, {"order": "parallel spins", "energy_meV_per_magnetic_atom": 0}]}, "measured": ["Measured on TiNiO3 (R-3): saturation moment per atom 0.446 μB (in a saturating field, 1.5 K, pulsed-field magnetisation)."], "structure": {"cell": {"a": 5.04, "b": 5.444, "c": 20.919, "alpha": 85.65, "beta": 89.91, "gamma": 62.5}, "sites": [["Ni", "1a", 0, 0, 0], ["Ni", "1a", 0.0188, 0.9623, 0.8604], ["Ni", "1a", 0.191, 0.6106, 0.5968], ["Ni", "1a", 0.2122, 0.5661, 0.4592], ["Ni", "1a", 0.3965, 0.2034, 0.1997], ["Ni", "1a", 0.4146, 0.1657, 0.0593], ["Ni", "1a", 0.6234, 0.7645, 0.6554], ["Ni", "1a", 0.7966, 0.4018, 0.4004], ["Ni", "1a", 0.8147, 0.3651, 0.2598], ["Ni", "1a", 0.9055, 0.1942, 0.6983], ["Ti", "1a", 0.1027, 0.7888, 0.3014], ["Ti", "1a", 0.1075, 0.782, 0.1593], ["Ti", "1a", 0.3105, 0.38, 0.9002], ["Ti", "1a", 0.3345, 0.3662, 0.7528], ["Ti", "1a", 0.4986, 0.9929, 0.5004], ["Ti", "1a", 0.5057, 0.9813, 0.3589], ["Ti", "1a", 0.6115, 0.7944, 0.7957], ["Ti", "1a", 0.7061, 0.5767, 0.9606], ["Ti", "1a", 0.7044, 0.5901, 0.1019], ["Ti", "1a", 0.9024, 0.1807, 0.5617], ["O", "1a", 0.0526, 0.2762, 0.4831], ["O", "1a", 0.0773, 0.5593, 0.2399], ["O", "1a", 0.0935, 0.1343, 0.3386], ["O", "1a", 0.1156, 0.4339, 0.1178], ["O", "1a", 0.1325, 0.0155, 0.2156], ["O", "1a", 0.1594, 0.2913, 0.9748], ["O", "1a", 0.2546, 0.877, 0.0827], ["O", "1a", 0.2883, 0.142, 0.844], ["O", "1a", 0.297, 0.7292, 0.9398], ["O", "1a", 0.3484, 0.02, 0.724], ["O", "1a", 0.3572, 0.6098, 0.8167], ["O", "1a", 0.3607, 0.8898, 0.5748], ["O", "1a", 0.4428, 0.4907, 0.6824], ["O", "1a", 0.4758, 0.7599, 0.4396], ["O", "1a", 0.4937, 0.338, 0.5383], ["O", "1a", 0.5137, 0.634, 0.3177], ["O", "1a", 0.5298, 0.2162, 0.4151], ["O", "1a", 0.5599, 0.4902, 0.1751], ["O", "1a", 0.653, 0.0771, 0.2822], ["O", "1a", 0.679, 0.3587, 0.0404], ["O", "1a", 0.6953, 0.9346, 0.1385], ["O", "1a", 0.7175, 0.2273, 0.9194], ["O", "1a", 0.7329, 0.8137, 0.0156], ["O", "1a", 0.7525, 0.0766, 0.7812], ["O", "1a", 0.8485, 0.6719, 0.8801], ["O", "1a", 0.8745, 0.9502, 0.637], ["O", "1a", 0.898, 0.5393, 0.7472], ["O", "1a", 0.9112, 0.8371, 0.5161], ["O", "1a", 0.9395, 0.4163, 0.6167], ["O", "1a", 0.958, 0.6897, 0.3746]], "relaxed_in": "r²SCAN+U (U = 2.4 eV on Ni and 1.4 eV on Ti)", "starting_structure": "a calculated one from the Materials Project"}, "ground_state": {"method": "r²SCAN+U", "program": "dft", "energy_above_hull_meV_per_atom": 17}, "notes_on_the_results": {"notes": ["By their coarse meshes of k-points, the list's energies can be several meV off.", "The crystal lies 17 meV per atom above another structure of this formula, a measured one (COD 9007389) in space group R-3.", "The magnetic order is undecided, since the lowest states are too close to rank with confidence. One of them has a net moment of 0.8 μB per formula unit, and the values are for another. Its opposed Ni moments are equal, as in an antiferromagnet, and it counts as ferrimagnetic only because no symmetry relates their sites. Spins are opposed in all of the Ni10–Ni7 pairs at 2.82 Å and in none of the Ni3–Ni7 pairs at 2.88 Å.", "This is the lowest state found from 57 collinear starts. The list's distances and energies, per Ni, are from rougher runs with fewer k-points, on the structure relaxed from parallel spins. With the full k-points, and relaxed only where that promised a gain, this state lies 2.0 meV per Ni below parallel spins. Relaxing this order promised next to no gain, so its structure is the one to which the parallel start relaxed. In the rougher runs, an opposed order at −2.0 meV per Ni has a gap in r²SCAN+U that is 0.14 eV wider than parallel spins'. The list leaves out further states, from −1.9 up."]}}